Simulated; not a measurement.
{"formula": "GeO2", "space_group": "Pbcn", "property": "point defect", "of": {"defect": "Si on Ge's site"}, "method": {"name": "r²SCAN supercell at one k-point, searched from several starting structures in PBEsol, corrected for its size, and set against HSE06's band edges", "program": "VASP 6.6.1, with our DFT code for the band edges and the permittivity, and pydefect 0.10.1 for the correction", "known_error": "This sort of defect wasn't checked systematically, but donors' levels deeper than 0.1 eV were 0.4 eV from measured ones on average, and anion vacancies' 0.6 eV, and localised holes were up to 0.8 eV too deep; formation energies were 0.5 eV off for Schottky and Frenkel pairs, nearly all in halides, and a like calculation of neutral oxygen vacancies was 0.8 eV off."}, "notes": ["Charges from +2 to −2 were calculated, in a supercell of 96 atoms whose images lie 10.1 Å apart. There, at one mean-value k-point, away from Γ, VASP relaxed 14 defect structures with PBEsol, and then, with r²SCAN, the best at each charge that the defect held. A relaxation stops, often at its first step in the second functional, once it is predicted to gain under 4 meV more in the first or 8 meV in the second, and that gain is counted. One that runs out of steps may have up to 50 meV left. The size correction (after Kumagai and Oba) uses a static permittivity of 12.0 to 13.7 by axis.", "An electron that might trap itself beside it wasn't sought. Only the nearest neighbours are listed, so longer bonds may be left out. HSE06 often makes so wide a gap too narrow, by a few tenths of an eV or, in the widest, by over 2 eV, so levels may lie further from one edge or both than is given, and one just inside the true gap may be missed. The edges' error also passes into the formation energies of charged states, and of those with a shallow or localised carrier.", "The remaining notes are on the crystal's structure and ground state.", "The gap in r²SCAN is typically 20 to 30% too narrow, by our tests."], "structure": {"cell": {"a": 4.31, "b": 5.326, "c": 4.771}, "sites": [["Ge", "4c", 0, 0.1578, 0.25], ["O", "8d", 0.2319, 0.1133, 0.5794]], "relaxed_in": "r²SCAN", "starting_structure": "a calculated one from the Materials Project"}, "values": {"host_band_gap_eV": 3.98, "stable_charges": [1, 0], "transition_levels": [{"charges": "+1/0", "above_valence_band_eV": 0.79, "below_conduction_band_eV": 3.19, "kind": "hole localised at the defect"}], "formation_energy_with_fermi_level_at_valence_band_top_eV": {"+2": 0.96, "+1": -0.02, "0": 0.77}, "formation_energy_with_fermi_level_in_mid_gap_eV": 0.77, "growth_for_these_energies": {"favours_the_defect": "most", "chemical_potentials_from_elements_at_0_K_eV": {"Si": -3.72, "Ge": 0.0}, "in_equilibrium_with": ["solid SiO₂ from the Materials Project"]}, "unpaired_electrons": {"+1": 1, "0": 0}, "capture_of_a_carrier": {"charge_before": 1, "captures": "electron", "zero_phonon_line_eV": 3.19, "relaxation_energy_eV": 1.2, "mean_phonon_energy_meV": 66, "huang_rhys_factor": 18.1, "classical_barrier_to_nonradiative_capture_eV": 0.83, "emission_peak_if_radiative_eV": 1.99, "emission_width_at_300_K_eV": 0.72}}, "ground_state": {"method": "r²SCAN", "program": "our DFT code", "energy_above_hull_meV_per_atom": 36, "magnetic_order": "none"}, "notes_on_the_results": {"notes": ["Aligned by the mean electrostatic potential, HSE06's valence-band top lies 0.88 eV below r²SCAN's, and its conduction-band bottom 0.31 eV above r²SCAN's, whose gap is 2.79 eV with the supercell's settings. Unless it is said below, a deep level stays put while those edges move, so its depth changes by that edge's shift.", "At the level (+1/0) the hole is localised on a single O (one with 2 Ge and 1 Si neighbours). Its energy is taken from the orbital that it empties, in the distorted cell with that orbital filled, since r²SCAN would spread it out, and moves with the valence-band top from r²SCAN to HSE06.", "At a charge of 0, it has 6 O at 1.78 to 1.85 Å, where Ge had 6 O at 1.87 to 1.94 Å. At a charge of +1 the defect has the localised hole. 69% of its orbital is on one O, with 14% on another O nearby. The first O's bond to Si, of 1.79 Å, lengthens by 0.10 Å, and its 2 bonds to Ge, of 1.91 to 1.97 Å, lengthen by 0.12 Å.", "At a charge of +1 the defect can capture an electron from the conduction-band bottom, which frees 3.19 eV. The atoms then move, by 1.9 amu^½ Å in mass-weighted distance, and give 1.20 eV to phonons, so the emission peaks at 1.99 eV. Of that relaxation, 0.33 eV is the correction for the cell's size, mostly for the ions' polarisation beyond it. The motion and its forces are only those within the cell. By the forces that set off that motion, the phonons' mean energy is 66 meV, and so the Huang–Rhys factor is 18. That makes the band 0.66 eV wide at half its height in the cold, and 0.72 eV at 300 K. The two states' parabolas cross 0.83 eV up, which is the classical barrier to capture without light. Any error in HSE06's gap passes into these energies. Stiff modes rule the phonons' mean energy, so the Huang–Rhys factor is a lower bound. In our tests in GaN, this method's emission peaks were 0.15 to 0.9 eV too low.", "By this method a hole also traps itself in the perfect crystal, by 0.62 eV, so no more than the rest of its depth binds it to the defect.", "O₂ is taken as no richer than at 1000 K and 1 bar, and all else is at 0 K. With the Fermi level less than 0.02 eV above the valence-band top its energy is below zero, so it would form until it had pushed the Fermi level back.", "The remaining notes are on the crystal's structure and ground state.", "The crystal lies 36 meV per atom above another structure of this formula, one from the Materials Project in space group P4_2/mnm."]}, "run_times": {"this_property": ["Our DFT code, r²SCAN single point (12 atoms, 96 k-points): 5 s on 4 vCPUs (AMD EPYC).", "Our DFT code, HSE06 single point (12 atoms, 108 k-points): 21 s on 16 vCPUs (AMD EPYC).", "Our DFT code, r²SCAN single point with band energies (12 atoms, 216 k-points, bands at 4 k-points): 8 s on 4 vCPUs (AMD EPYC).", "Our DFT code, r²SCAN DFPT Γ-point phonons, permittivity and Born charges with their ground state (12 atoms, 150 k-points, further k-points of its own for the field's response): 25 s on 16 vCPUs (AMD EPYC).", "pydefect, finite-size charge corrections, 19 runs: 2 to 4 s each on 4 vCPUs, summing to 51 s.", "Its runs, timed or not, include those on the perfect crystal, and any on an element, but not those behind its hull of competing phases."]}}